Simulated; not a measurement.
{"formula": "CrFe6Ge", "space_group": "P4/mmm", "property": "optical response and colour of a metal", "method": {"name": "r²SCAN", "program": "dft", "known_error": "In our tests on 21 metals, its reflectance near 633 nm missed the measured one by 4 percentage points in the median, but by 19 to 28 in copper, TiN and AuAl₂, and in an earlier test by 38 in VN."}, "notes": ["The spectrum is that of independent particles, without local fields or spin–orbit coupling. The free electrons' damping isn't calculated, but taken as 0.1 eV. The transitions between bands are smeared by 0.1 eV, and their lifetimes, which would smooth peaks and dips, are left out.", "A reflectance is a flat surface's at normal incidence, and the colour is that of its mirror reflection in daylight. They and ε are means over polarisations. The film is free-standing and has that mean ε, and the sunlight is AM1.5G. The sphere is far smaller than the wavelength, and a value for a range is a mean over photon energy.", "These are the figures of the magnetic order that is given, and can change much with that order. The plasma energy and colour can be far off if the moments are false.", "The lowest plasmon is taken as the first energy at which ε₁ rises through zero with an ε₂ under 2, or under 5 if that zero is sharp. The strongest peak of energy loss can lie far higher. Over 8 eV ε₁ often grazes zero, so the plasmon can be many eV wide, and another zero could have counted. Its energy hasn't been tested against measurement.", "The remaining notes are on the crystal's structure and ground state.", "r²SCAN puts the magnetic metals Cr, Fe and Co too low in energy beside many of their compounds, so one that has been made can seem unstable, most of all where that element is among its competing phases.", "r²SCAN can give a metal moments that are too large, or that the real one lacks, and can choose the wrong order."], "values": {"unscreened_plasma_energy_of_free_electrons_eV": 4.31, "least_unscreened_plasma_energy_over_polarisations_eV": 3.4, "polarisation_of_plasmon_and_onset": "across c", "lowest_plasmon_eV": 16.32, "interband_onset_eV": null, "reflectance_percent": {"450 nm": 56, "550 nm": 65, "633 nm": 65, "650 nm": 64}, "permittivity_at_633_nm": {"ε1": -4.7, "ε2": 38}, "interband_ε2": {"0.5 eV": 53, "0.75 eV": 39, "1 eV": 37, "1.25 eV": 31, "1.5 eV": 36, "2 eV": 35, "3 eV": 16, "5 eV": 8.1}, "plasmonic_quality_−ε1/ε2_at_633_nm": 0.13, "colour_CIELAB": {"L*": 84, "a*": -2, "b*": 6, "C*": 7}, "sunlight_absorbed_by_an_opaque_piece_percent": 38, "daylight_through_a_10_nm_film_percent": 15, "width_of_hyperbolic_range_eV": 0.0, "absorption_of_a_small_sphere_in_water_um2_per_um3": {"400 to 700 nm": 13, "700 to 1350 nm": 3.9}, "mean_interband_ε2_from_800_to_2500_nm": 38}, "structure": {"cell": {"a": 4.116, "c": 5.65}, "sites": [["Cr", "1a", 0, 0, 0], ["Fe", "1b", 0, 0, 0.5], ["Fe", "1c", 0.5, 0.5, 0], ["Fe", "4i", 0, 0.5, 0.2493], ["Ge", "1d", 0.5, 0.5, 0.5]], "relaxed_in": "r²SCAN", "starting_structure": "a calculated one from the Open Quantum Materials Database"}, "ground_state": {"method": "r²SCAN", "program": "dft", "energy_above_hull_meV_per_atom": 116, "magnetic_order": "ferrimagnetic"}, "notes_on_the_results": {"notes": ["The free electrons' plasma energy is 4.31 eV (4.7 across c and 3.4 along c). The plasmon is given for light polarised across c, where the crystal conducts best. That polarisation's ε₁ first rises through zero at 0.91 eV, but with an ε₂ of 37 that is too damped to count as a plasmon. The lowest zero that is sharp, or has little loss, is the plasmon at 16.32 eV.", "For light polarised across c, the ε₂ of the transitions between bands is already over 1 at 0.3 eV, the lowest energy that is looked at, so no onset is given. A clear window, in which it stays under 1 just above the plasmon, is looked for only where the plasmon lies under 5 eV.", "At 633 nm, depending on the polarisation, it reflects 63% across c and 69% along c, a contrast of 5 points by the unrounded values.", "The absorption of a small sphere of it in water has no strong, clear peak between 0.5 and 5 eV, but rises to 65 μm² per μm³ by 5 eV. The sphere's plasmon needs ε₁ near −3.5 and a small ε₂.", "From 6.81 eV to 7.06 eV, ε₁ is negative for one polarisation and positive for another, and that is the widest of several such stretches. But to count as hyperbolic it has to be larger in size than ε₂ in both, and no such range is 0.05 eV wide. Within that stretch it comes nearest at 6.92 eV, where ε is −1.0 + 5.5i across c and 0.67 + 5.5i along c."]}, "run_times": {"this_property": ["r²SCAN single point with independent-particle optics (8 atoms, 864 k-points, 138 bands, k·p interpolation between the k-points, spin-polarised): 2.9 min on 4 vCPUs (AMD EPYC)."]}}